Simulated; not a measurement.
{"material": "GdB₆ on c-BN(001)", "family": "contacts to nitride semiconductors", "design": {"semiconductor": "c-BN", "face": "(001)", "contact": "GdB6"}, "name": "GdB₆ on c-BN(001)", "semiconductor": "c-BN", "semiconductor_face": "(001)", "contact": "GdB6", "contact_structure": "relaxed from COD 1009053", "contact_space_group": "Pm-3m", "spin": "none, so any magnetic order is left out", "terminating_element": null, "segregated_element": null, "method": "Periodic cells of alternating semiconductor and contact, each with two interfaces and its own orientation of the contact, which takes the strain. The learned potential PET-MAD chose each cell's endings and arrangement. Our DFT code then relaxed all but the semiconductor's middle in r²SCAN (PAW, 480 eV). A barrier joins r²SCAN's Fermi level to the bulk's HSE06 band edges through the electrostatic potential in that middle, with spin–orbit coupling in the valence edge. It and the interface energy are means of the cell's two interfaces. The interface energy is against the bulk semiconductor and the strained contact, whose strain energy is the learned potential's, at the chemical potentials given, which are in the middle of any range that is left free, and against the pure element for any added atoms. That with no reservoir has each cell at the potentials that favour it least, of those that the two crystals allow. A relaxation has settled once its forces are under 0.12 eV/Å and the next step promises under 0.03 eV, or once they are under 0.35 eV/Å and two steps have gained under 0.03 eV.", "check_against_measurements": {"summary": "This method failed its comparison with measurements on such contacts. Against published electron barriers of 13 contacts on GaN and AlN, it was 1.16 eV off (root mean square), though studies of n-type and p-type layers differ by more than that among themselves. Within one study, the difference between two contacts was 1.00 eV off, which is worse than the 0.42 eV of predicting none. AlGaN₂, BN, most compounds and interface energies are unchecked. That comparison came before the search was made to favour stoichiometric faces, and a rerun of most of its cases was still worse than predicting none. The calculated gaps of GaN and AlN are 3.15 and 5.61 eV, against a measured 3.43 (Liu et al., MRS Proceedings) and 6.02 (Physical Review B 82, 075208, 2010). So these values are this method's, and aren't known to be a real contact's.", "properties": {}}, "known_limit": "Where our DFT code holds a lanthanide's 4f shell in the core, it uses pslibrary's PAW files with an added f projector. That projector was set by agreement with VASP, so a repeat in VASP isn't wholly independent.", "notes": ["with one cell, the barrier is that of the arrangement found, and another search could give a different one", "the 4f electrons of Gd are held in the core, as for a trivalent atom", "every interface is clean and at 0 K; the search lets the outer 3 to 4 Å of each crystal mix, which for a reactive metal can take up most or all of the contact, as that may be only 11 Å thick", "the search is short and can miss the lowest arrangement, and the barriers have no image lowering or band bending", "the k-mesh is shifted to leave out the zone's centre, so states at a band's very edge aren't sampled; a negative barrier means that the Fermi level lies in the band, and its size is rough", "VASP supplied the band edges' small steps from the k-mesh to the true extrema, and the spin–orbit shift", "the learned potential was given Y in place of Gd", "in choosing the cells, any more or less N than a stoichiometric face has was priced at whichever end of the semiconductor's range of chemical potentials favours it least"], "electron_barrier_eV": 2.79, "hole_barrier_eV": 2.99, "hse06_band_gap_eV": 5.78, "interface_energy_J_per_m2": 3.63, "interface_energy_with_no_reservoir_J_per_m2": 4.27, "values_are": "means over the cells", "cells_without_a_result": 0, "barrier_standard_error_eV": 0.54, "barrier_standard_error_is": "from the difference between a cell's two interfaces", "chemical_potentials_against_the_elements_eV": {"B": -0.29, "N": -2.35, "Gd": -1.75}, "cells": [{"contact_face": "(100)", "contact_strains_percent": [-1.3, -1.3], "area_angstrom2": 32.6, "formula": "B90Gd8N51", "electron_barrier_eV": 2.79, "hole_barrier_eV": 2.99, "interface_energy_J_per_m2": 3.63, "rough_electron_barriers_at_the_semiconductors_upper_and_lower_faces_from_the_field_in_its_middle_eV": [2.25, 3.32], "k_mesh": [6, 6, 1], "largest_force_eV_per_angstrom": 0.154, "relaxation_settled": true, "thickest_mixed_layer_angstrom": 0.0, "contact_atoms": 48, "contact_atoms_over_3.6_angstrom_from_the_semiconductors": 32, "structure_from_the_learned_potential": {"lattice_angstrom": [[2.555, 5.11, 0.0], [-5.11, 2.555, 0.0], [-1.793, -1.02, 33.192]], "species": ["B", "B", "B", "B", "B", "B", "B", "B", "B", "B", "Gd", "Gd", "B", "B", "N", "N", "N", "B", "B", "B", "B", "B", "N", "N", "N", "N", "N", "B", "B", "B", "B", "B", "N", "N", "N", "N", "N", "B", "B", "B", "B", "B", "N", "N", "N", "N", "N", "B", "B", "B", "B", "B", "N", "N", "N", "N", "N", "B", "B", "B", "B", "B", "N", "N", "N", "N", "N", "B", "B", "B", "B", "B", "N", "N", "N", "N", "N", "B", "B", "B", "B", "B", "N", "N", "N", "N", "N", "B", "B", "B", "B", "B", "N", "N", "N", "N", "N", "B", "B", "B", "B", "B", "N", "N", "N", "N", "N", "B", "B", "B", "B", "B", "N", "N", "N", "B", "B", "Gd", "Gd", "B", "B", "B", "B", "B", "B", "B", "B", "B", "B", "B", "B", "Gd", "Gd", "B", "B", "B", "B", "B", "B", "B", "B", "B", "B", "B", "B", "Gd", "Gd", "B", "B"], "cartesian_positions_angstrom": [[0.449, 1.519, -11.699], [-1.064, 1.019, -11.661], [0.712, 4.609, -11.614], [1.198, 3.068, -11.629], [-2.368, 4.875, -11.537], [-3.112, 3.333, -11.522], [-0.816, 5.403, -11.51], [-2.574, 1.803, -11.488], [-3.705, 4.483, -10.334], [0.532, 5.713, -10.249], [-0.956, 3.392, -9.79], [-2.208, 6.929, -9.786], [-3.727, 4.36, -8.565], [0.984, 5.796, -8.471], [-2.194, 4.979, -8.49], [-3.791, 2.809, -8.054], [-1.35, 2.236, -8.018], [-0.01, 2.443, -7.321], [-5.054, 2.627, -7.237], [-2.562, 2.549, -7.199], [0.164, 5.165, -7.14], [-2.5, 5.096, -7.134], [0.006, 3.837, -6.424], [-2.564, 6.401, -6.36], [-2.528, 3.843, -6.273], [0.005, 1.271, -6.272], [-0.056, 6.385, -6.266], [1.281, 3.831, -5.433], [-1.255, 3.838, -5.41], [-3.826, 3.83, -5.386], [-1.272, 1.282, -5.388], [-1.286, 6.386, -5.38], [1.273, 5.104, -4.516], [1.278, 2.562, -4.512], [-1.262, 2.561, -4.512], [-1.276, 5.109, -4.502], [-3.836, 2.553, -4.495], [0.002, 5.111, -3.602], [-2.548, 2.557, -3.605], [-2.551, 5.108, -3.602], [-0.003, -0.002, -3.602], [0.006, 2.559, -3.601], [0.0, 6.387, -2.71], [-2.555, 3.832, -2.71], [-2.555, 6.387, -2.71], [0.0, 1.278, -2.71], [0.0, 3.832, -2.71], [1.278, 3.832, -1.807], [-1.278, 1.278, -1.807], [-1.278, 3.832, -1.807], [-1.278, 6.387, -1.807], [-3.832, 3.832, -1.807], [1.278, 5.11, -0.903], [-1.278, 2.555, -0.903], [-1.278, 5.11, -0.903], [-3.832, 2.555, -0.903], [-3.832, 5.11, -0.903], [-2.555, 5.11, 0.0], [0.0, 0.0, 0.0], [0.0, 2.555, 0.0], [0.0, 5.11, 0.0], [-2.555, 2.555, 0.0], [-2.555, 6.387, 0.903], [0.0, 1.278, 0.903], [0.0, 3.832, 0.903], [0.0, 6.387, 0.903], [-2.555, 3.832, 0.903], [-1.278, 3.832, 1.807], [-1.278, 6.387, 1.807], [-3.832, 3.832, 1.807], [1.278, 3.832, 1.807], [-1.278, 1.278, 1.807], [-1.278, 5.11, 2.71], [-3.832, 2.555, 2.71], [-3.832, 5.11, 2.71], [1.278, 5.11, 2.71], [-1.278, 2.555, 2.71], [0.002, 2.556, 3.603], [-0.0, 5.115, 3.601], [-2.554, 2.559, 3.601], [-2.552, 5.116, 3.603], [-0.001, 0.003, 3.607], [-2.552, 6.389, 4.515], [-0.005, 3.835, 4.506], [-2.55, 1.283, 4.504], [-2.554, 3.838, 4.511], [-0.002, 1.278, 4.519], [-1.268, 6.396, 5.393], [-1.275, 3.83, 5.396], [1.272, 3.834, 5.397], [-1.282, 1.276, 5.401], [-3.83, 3.845, 5.404], [-1.268, 5.111, 6.303], [-3.825, 2.565, 6.308], [-1.278, 2.549, 6.307], [1.266, 2.565, 6.318], [1.267, 5.108, 6.319], [-2.55, 5.13, 7.173], [-5.098, 2.546, 7.177], [-2.544, 2.562, 7.193], [-0.014, 5.103, 7.206], [-0.018, 2.567, 7.213], [-2.55, 6.404, 8.065], [-2.54, 3.819, 8.072], [-0.013, 1.314, 8.133], [-2.559, 1.289, 8.151], [-0.027, 3.823, 8.184], [-1.288, 1.009, 8.845], [-1.332, 4.032, 8.964], [1.326, 3.798, 9.015], [-3.772, 3.869, 9.02], [-1.332, 6.398, 9.061], [-3.542, 5.109, 9.865], [-3.858, 2.601, 9.885], [1.29, 5.133, 9.924], [-1.867, 4.965, 10.268], [0.006, 0.321, 10.642], [-2.732, 2.136, 11.794], [1.027, 3.437, 11.809], [-1.547, 4.81, 12.079], [-0.117, 0.847, 12.223], [-1.102, 3.591, 13.376], [-0.336, 5.122, 13.392], [-2.624, 4.35, 13.451], [-0.576, 2.052, 13.432], [1.208, 5.621, 13.452], [-1.866, 5.882, 13.493], [-4.144, 3.83, 13.512], [-2.367, 7.404, 13.575], [-1.439, 4.7, 14.66], [-0.236, 0.939, 14.708], [-2.754, 2.182, 15.591], [1.108, 3.458, 15.615], [-1.432, 4.714, 16.291], [-0.228, 0.941, 16.315], [-1.853, 5.898, 17.498], [-0.571, 2.065, 17.577], [-2.623, 4.356, 17.502], [1.213, 5.636, 17.573], [-0.312, 5.128, 17.563], [-4.144, 3.849, 17.509], [-1.082, 3.586, 17.571], [-2.359, 7.422, 17.509], [-1.517, 4.766, 18.767], [-0.135, 0.889, 18.767], [-2.728, 2.167, 19.588], [1.091, 3.474, 19.597], [-1.527, 4.769, 20.394], [-0.12, 0.88, 20.377]]}, "structure_relaxed_in_r2scan": {"lattice_angstrom": [[2.555, 5.11, 0.0], [-5.11, 2.555, 0.0], [-1.886, -1.013, 33.338]], "species": ["B", "B", "B", "B", "B", "B", "B", "B", "B", "B", "Gd", "Gd", "B", "B", "N", "N", "N", "B", "B", "B", "B", "B", "N", "N", "N", "N", "N", "B", "B", "B", "B", "B", "N", "N", "N", "N", "N", "B", "B", "B", "B", "B", "N", "N", "N", "N", "N", "B", "B", "B", "B", "B", "N", "N", "N", "N", "N", "B", "B", "B", "B", "B", "N", "N", "N", "N", "N", "B", "B", "B", "B", "B", "N", "N", "N", "N", "N", "B", "B", "B", "B", "B", "N", "N", "N", "N", "N", "B", "B", "B", "B", "B", "N", "N", "N", "N", "N", "B", "B", "B", "B", "B", "N", "N", "N", "N", "N", "B", "B", "B", "B", "B", "N", "N", "N", "B", "B", "Gd", "Gd", "B", "B", "B", "B", "B", "B", "B", "B", "B", "B", "B", "B", "Gd", "Gd", "B", "B", "B", "B", "B", "B", "B", "B", "B", "B", "B", "B", "Gd", "Gd", "B", "B"], "cartesian_positions_angstrom": [[0.507, 1.538, -11.747], [-1.012, 1.032, -11.703], [0.766, 4.631, -11.634], [1.25, 3.077, -11.64], [-2.32, 4.888, -11.558], [-3.06, 3.359, -11.553], [-0.754, 5.418, -11.53], [-2.519, 1.813, -11.521], [-3.651, 4.496, -10.356], [0.575, 5.739, -10.277], [-0.917, 3.345, -9.837], [-2.171, 6.97, -9.855], [-3.694, 4.36, -8.584], [0.995, 5.798, -8.512], [-2.159, 4.953, -8.53], [-3.786, 2.8, -8.058], [-1.335, 2.231, -8.022], [-0.008, 2.452, -7.289], [-5.045, 2.627, -7.245], [-2.557, 2.546, -7.213], [0.156, 5.171, -7.182], [-2.551, 5.088, -7.181], [0.004, 3.843, -6.419], [-2.566, 6.394, -6.374], [-2.53, 3.838, -6.283], [0.006, 1.271, -6.274], [-0.044, 6.376, -6.273], [1.28, 3.836, -5.456], [-1.266, 3.841, -5.432], [-3.825, 3.827, -5.404], [-1.272, 1.283, -5.401], [-1.289, 6.373, -5.404], [1.274, 5.104, -4.521], [1.279, 2.564, -4.525], [-1.268, 2.561, -4.515], [-1.279, 5.104, -4.506], [-3.838, 2.548, -4.506], [0.001, 5.108, -3.614], [-2.554, 2.556, -3.616], [-2.557, 5.11, -3.615], [-0.003, -0.004, -3.614], [0.005, 2.56, -3.618], [0.0, 6.387, -2.71], [-2.555, 3.832, -2.71], [-2.555, 6.387, -2.71], [0.0, 1.278, -2.71], [0.0, 3.832, -2.71], [1.278, 3.832, -1.807], [-1.278, 1.278, -1.807], [-1.278, 3.832, -1.807], [-1.278, 6.387, -1.807], [-3.832, 3.832, -1.807], [1.278, 5.11, -0.903], [-1.278, 2.555, -0.903], [-1.278, 5.11, -0.903], [-3.832, 2.555, -0.903], [-3.832, 5.11, -0.903], [-2.555, 5.11, 0.0], [0.0, 0.0, 0.0], [0.0, 2.555, 0.0], [0.0, 5.11, 0.0], [-2.555, 2.555, 0.0], [-2.555, 6.387, 0.903], [0.0, 1.278, 0.903], [0.0, 3.832, 0.903], [0.0, 6.387, 0.903], [-2.555, 3.832, 0.903], [-1.278, 3.832, 1.807], [-1.278, 6.387, 1.807], [-3.832, 3.832, 1.807], [1.278, 3.832, 1.807], [-1.278, 1.278, 1.807], [-1.278, 5.11, 2.71], [-3.832, 2.555, 2.71], [-3.832, 5.11, 2.71], [1.278, 5.11, 2.71], [-1.278, 2.555, 2.71], [0.0, 2.553, 3.608], [0.0, 5.105, 3.607], [-2.555, 2.557, 3.609], [-2.555, 5.115, 3.61], [0.0, 0.002, 3.608], [-2.553, 6.391, 4.518], [0.0, 3.829, 4.514], [-2.552, 1.276, 4.508], [-2.554, 3.838, 4.513], [0.001, 1.275, 4.515], [-1.269, 6.386, 5.409], [-1.276, 3.83, 5.41], [1.274, 3.832, 5.414], [-1.277, 1.279, 5.409], [-3.833, 3.838, 5.414], [-1.27, 5.108, 6.318], [-3.823, 2.559, 6.315], [-1.272, 2.55, 6.316], [1.265, 2.56, 6.322], [1.276, 5.112, 6.322], [-2.559, 5.118, 7.199], [-5.093, 2.542, 7.205], [-2.536, 2.56, 7.215], [-0.002, 5.095, 7.221], [-0.02, 2.563, 7.246], [-2.54, 6.395, 8.083], [-2.534, 3.823, 8.083], [-0.009, 1.307, 8.147], [-2.556, 1.276, 8.153], [-0.017, 3.826, 8.194], [-1.287, 1.018, 8.892], [-1.325, 4.021, 9.007], [1.336, 3.785, 9.048], [-3.761, 3.847, 9.057], [-1.316, 6.403, 9.055], [-3.527, 5.082, 9.899], [-3.873, 2.573, 9.887], [1.284, 5.116, 9.925], [-1.899, 4.893, 10.336], [-0.008, 0.289, 10.674], [-2.769, 2.202, 11.872], [0.999, 3.48, 11.879], [-1.579, 4.844, 12.131], [-0.158, 0.858, 12.243], [-1.124, 3.627, 13.454], [-0.376, 5.173, 13.431], [-2.654, 4.379, 13.489], [-0.598, 2.086, 13.508], [1.177, 5.665, 13.481], [-1.906, 5.919, 13.542], [-4.18, 3.851, 13.527], [-2.417, 7.443, 13.618], [-1.486, 4.754, 14.72], [-0.252, 0.968, 14.777], [-2.798, 2.218, 15.733], [1.081, 3.505, 15.723], [-1.476, 4.764, 16.345], [-0.246, 0.963, 16.376], [-1.883, 5.935, 17.58], [-0.605, 2.103, 17.633], [-2.656, 4.392, 17.587], [1.178, 5.67, 17.642], [-0.343, 5.165, 17.637], [-4.172, 3.888, 17.592], [-1.116, 3.622, 17.614], [-2.389, 7.455, 17.592], [-1.543, 4.785, 18.861], [-0.176, 0.939, 18.859], [-2.762, 2.21, 19.407], [1.046, 3.515, 19.411], [-1.565, 4.781, 20.501], [-0.165, 0.916, 20.482]]}}], "notes_on_the_results": {"notes": ["the search could add or remove atoms at the chemical potentials given, as if from a reservoir, and the interface energy includes what that gained; had the two crystals been their only source, with pure elements left over, the same cells would give 4.27 J/m², or less if those elements reacted in turn"]}, "run_times": ["structure search with the learned potential PET-MAD (149 atoms): 1,334 s on 16 vCPUs (AMD EPYC).", "r²SCAN relaxation in our DFT code (149 atoms): 459 s on 16 vCPUs (Intel Xeon).", "r²SCAN single point in our DFT code (149 atoms): 668 s on 16 vCPUs (Intel Xeon)."]}